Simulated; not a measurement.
{"formula": "LaAg5Se4", "space_group": "Immm", "property": "electric field gradients and quadrupole couplings", "method": {"name": "r²SCAN", "program": "dft", "known_error": "In our tests on 74 crystals, 83 quadrupole couplings of various elements lay typically 10% from the measured ones, and within 25% four times in five, though small ones can be far off."}, "notes": ["The gradients are for atoms at rest. Vzz is the tensor's principal value of largest size. A coupling is the size of eQVzz/h, for the isotope's tabulated quadrupole moment Q (Stone, IAEA, INDC(NDS)-0833, 2021). A site's number counts its element's sites in the structure's order.", "The remaining notes are on the crystal's structure and ground state.", "r²SCAN puts Cu's and Ag's filled d levels too high, so such a compound's gap is typically 0.6 to 1.1 eV too narrow, and can close."], "caution": "Some of these results are doubtful; see the notes after them.", "structure": {"cell": {"a": 4.337, "b": 7.828, "c": 14.386}, "sites": [["Ag", "2a", 0, 0, 0], ["Ag", "8l", 0, 0.2132, 0.3174], ["La", "2d", 0.5, 0, 0.5], ["Se", "4h", 0, 0.271, 0.5], ["Se", "4j", 0.5, 0, 0.2866]], "relaxed_in": "r²SCAN", "starting_structure": "a calculated one from the Alexandria database"}, "values": {"sites": {"Ag1": {"Vzz_1e21_V_per_m2": 12.8, "asymmetry": 0.19}, "Ag2": {"Vzz_1e21_V_per_m2": -2.41, "asymmetry": 0.76}, "La": {"Vzz_1e21_V_per_m2": -2.77, "asymmetry": 0.98, "isotope": "139La", "quadrupole_coupling_size_MHz": 13.8, "highest_NQR_line_MHz": 2.65}, "Se1": {"Vzz_1e21_V_per_m2": 10.1, "asymmetry": 0.92}, "Se2": {"Vzz_1e21_V_per_m2": -16.2, "asymmetry": 0.52}}}, "ground_state": {"method": "r²SCAN", "program": "dft", "energy_above_hull_meV_per_atom": 52, "magnetic_order": "none"}, "notes_on_the_results": {"notes": ["At Ag1, Ag2, Se1 and Se2, a coarser mesh of k-points may change the gradient by up to a quarter, or by 0.04 × 10²¹ V/m² where it is small.", "Where the asymmetry is near 1, Vzz's sign and axis say little."]}, "run_times": {"this_property": ["r²SCAN single point with electric field gradients, 2 runs (10 atoms): 19 s (960 k-points) and 30 s (1,728 k-points) on 16 vCPUs (AMD EPYC)."]}}